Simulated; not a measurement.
{"formula": "LiNbSeS", "space_group": "P-3m1", "property": "refractive index and optical absorption", "method": {"name": "r²SCAN by independent particles, moved to HSE06's gap, without excitons, local fields, phonons or spin–orbit coupling", "program": "dft", "known_error": "In our tests on 54 crystals with direct gaps over 1.2 eV, it missed the refractive index measured below the gap by 3% on average, while Abbe numbers were about a quarter too high, and absorption near the edge was often only half the measured."}, "notes": ["The onsets share the error of HSE06's gap. In our tests on 150 semiconductors to which it gave 1 to 4 eV, HSE06 missed the measured gap by 0.3 eV on average, and was up to about 1 eV too narrow in ionic ones."], "values": {"refractive_index_at_long_wavelengths": 3.43, "electronic_permittivity": 11.8, "refractive_index_at_589_nm": 4.65, "refractive_index_at_589_nm_by_polarisation": {"across c": 5.21, "along c": 3.33}, "birefringence_at_long_wavelengths": 0.78, "birefringence_at_589_nm": 1.88, "abbe_number": null, "onset_of_direct_absorption_at_1_per_μm_eV": 1.8, "onset_above_band_gap_eV": 0.79, "onset_of_direct_absorption_at_10_per_μm_eV": 1.83, "direct_absorption_at_589_nm_per_μm": 22, "efficiency_of_an_ideal_solar_cell_0.5_μm_thick_by_direct_absorption_percent": 12.7}, "structure": {"cell": {"a": 3.444, "c": 13.25}, "sites": [["Li", "1a", 0, 0, 0], ["Li", "1b", 0, 0, 0.5], ["Nb", "2c", 0, 0, 0.2397], ["Se", "2d", "1/3", "2/3", 0.3674], ["S", "2d", "1/3", "2/3", 0.1235]], "relaxed_in": "r²SCAN", "starting_structure": "a calculated one from the Open Quantum Materials Database"}, "ground_state": {"method": "r²SCAN", "program": "dft", "energy_above_hull_meV_per_atom": 10, "magnetic_order": "none"}, "notes_on_the_results": {"notes": ["Every transition is moved up by 0.26 eV, which makes the least direct gap 1.80 eV, as in HSE06. The band gap in HSE06 is 1.02 eV, and without phonons nothing is absorbed between the two.", "The transition across r²SCAN's least direct gap, at H, is allowed: its Kane energy 2|p|²/m is 2.87 eV, as a mean over polarisations (4.3 across c and 0.00 along c). Several states lie at each end, and the Kane energy is summed over those at one end.", "Some polarisation reaches 1 per μm at 1.80 eV, and at 2.07 eV all of them do, a spread of 0.27 eV. By axis, it is first reached at 1.80 eV across c and 2.07 eV along c.", "Up to 9 eV, the mean ε₂, smoothed by 0.1 eV, has peaks of 17 at 2.4 eV, 12 at 4.6 eV, 13 at 5.6 eV and 7.3 at 8.3 eV.", "Light of 589 nm lies above the direct gap, so the index there is the real part of a complex one, which we haven't tested and which can change fast with the wavelength. The mean index doesn't rise from 656 nm to 486, where it is 4.55 and 3.56, so it has no Abbe number.", "Sunlight (AM1.5G) offers 47.4 mA/cm² above the band gap of 1.02 eV, of which a film 500 nm thick on a mirror, with no reflection at its front, absorbs 19.6 by direct transitions. With only the radiative loss of a perfect absorber with that gap, a film's efficiency would be 12.7%. With so indirect a gap a real film also absorbs with a phonon's help, as silicon does, and could be far more efficient.", "The remaining notes are on the crystal's structure and ground state.", "At its size, the gap in r²SCAN is typically 20 to 40% too narrow, by our tests, and can be under half the real one."]}, "run_times": {"this_property": ["HSE06 single point with band energies (8 atoms, 144 k-points, bands at 6 k-points): 29 s on 16 vCPUs (Intel Xeon).", "HSE06 single point (8 atoms, 144 k-points): 22 s on 16 vCPUs (Intel Xeon).", "r²SCAN single point with independent-particle optics (8 atoms, 300 k-points, 77 bands, k·p interpolation between the k-points): 28 s on 4 vCPUs (Intel Xeon).", "r²SCAN single point with independent-particle optics (8 atoms, 300 k-points, 1 k-point for the optics, 23 empty bands): 15 s on 4 vCPUs (Intel Xeon).", "Together these used 16 vCPU-minutes."]}}